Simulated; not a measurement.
{"formula": "BaAg3Al5", "space_group": "Cmcm", "property": "optical response and colour of a metal", "method": {"name": "r²SCAN", "program": "dft", "known_error": "In our tests on 21 metals, its reflectance near 633 nm missed the measured one by 4 percentage points in the median, but by 19 to 28 in copper, TiN and AuAl₂, and in an earlier test by 38 in VN."}, "notes": ["The spectrum is that of independent particles, without local fields or spin–orbit coupling. The free electrons' damping isn't calculated, but taken as 0.1 eV. The transitions between bands are smeared by 0.1 eV, and their lifetimes, which would smooth peaks and dips, are left out.", "A reflectance is a flat surface's at normal incidence, and the colour is that of its mirror reflection in daylight. They and ε are means over polarisations. The film is free-standing and has that mean ε, and the sunlight is AM1.5G. The sphere is far smaller than the wavelength, and a value for a range is a mean over photon energy. The dip is the lowest clear local minimum from 390 to 750 nm, and its place is only rough.", "r²SCAN puts the filled d bands of Ag too high, so any transitions from them begin too low, in a true metal by some tenths of an eV.", "The lowest plasmon is taken as the first energy at which ε₁ rises through zero with an ε₂ under 2, or under 5 if that zero is sharp. The strongest peak of energy loss can lie far higher. Over 8 eV ε₁ often grazes zero, so the plasmon can be many eV wide, and another zero could have counted. Its energy hasn't been tested against measurement."], "values": {"unscreened_plasma_energy_of_free_electrons_eV": 3.98, "least_unscreened_plasma_energy_over_polarisations_eV": 3.2, "polarisation_of_plasmon_and_onset": "along a", "lowest_plasmon_eV": 11.34, "interband_onset_eV": null, "reflectance_percent": {"450 nm": 65, "550 nm": 61, "633 nm": 59, "650 nm": 58}, "permittivity_at_633_nm": {"ε1": -1.8, "ε2": 25}, "dip_in_reflectance": {"wavelength_nm": 690, "reflectance_percent": 57}, "interband_ε2": {"0.5 eV": 53, "0.75 eV": 45, "1 eV": 44, "1.25 eV": 36, "1.5 eV": 31, "2 eV": 26, "3 eV": 13, "5 eV": 3.7}, "plasmonic_quality_−ε1/ε2_at_633_nm": 0.07, "colour_CIELAB": {"L*": 82, "a*": 0, "b*": -3, "C*": 3}, "sunlight_absorbed_by_an_opaque_piece_percent": 36, "daylight_through_a_10_nm_film_percent": 18, "width_of_hyperbolic_range_eV": 0.0, "absorption_of_a_small_sphere_in_water_um2_per_um3": {"400 to 700 nm": 13, "700 to 1350 nm": 4.6}, "mean_interband_ε2_from_800_to_2500_nm": 41}, "structure": {"cell": {"a": 4.261, "b": 13.243, "c": 13.329}, "sites": [["Ba", "4c", 0, 0.162, 0.25], ["Ag", "4c", 0, 0.8772, 0.25], ["Ag", "8f", 0, 0.3861, 0.5425], ["Al", "4a", 0, 0, 0], ["Al", "8f", 0, 0.193, 0.5641], ["Al", "8f", 0, 0.4426, 0.1499]], "relaxed_in": "r²SCAN", "starting_structure": "a calculated one from the Alexandria database"}, "ground_state": {"method": "r²SCAN", "program": "dft", "energy_above_hull_meV_per_atom": 14, "magnetic_order": "none"}, "notes_on_the_results": {"notes": ["The free electrons' plasma energy is 3.98 eV (5.0 along a, 3.2 along b and 3.5 along c). The plasmon is given for light polarised along a, where the crystal conducts best. With the transitions between bands, the lowest plasmon lies at 11.34 eV, where that polarisation's ε₁ rises through zero and ε₂, with the free electrons' part, is 0.97.", "For light polarised along a, the ε₂ of the transitions between bands is already over 1 at 0.3 eV, the lowest energy that is looked at, so no onset is given. A clear window, in which it stays under 1 just above the plasmon, is looked for only where the plasmon lies under 5 eV.", "At 633 nm, depending on the polarisation, it reflects 57% along a, 57% along b and 61% along c, a contrast of 4 points.", "The absorption of a small sphere of it in water has no strong, clear peak between 0.5 and 5 eV, but rises to 146 μm² per μm³ by 5 eV. The sphere's plasmon needs ε₁ near −3.5 and a small ε₂.", "From 0.55 eV to 1.18 eV, ε₁ is negative for one polarisation and positive for another. But to count as hyperbolic it has to be larger in size than ε₂ in both, and no such range is 0.05 eV wide. Within that stretch it comes nearest at 0.76 eV, where ε is −30 + 44i along a, 22 + 44i along b and −4.4 + 58i along c."]}, "run_times": {"this_property": ["r²SCAN single point with independent-particle optics (18 atoms, 180 k-points, 90-point k-mesh for the optics, 201 bands, k·p interpolation between the k-points): 45 s on 16 vCPUs (AMD EPYC)."]}}